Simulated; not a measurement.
{"formula": "RuRhPt", "space_group": "Pmmn", "property": "relaxed structure and formation energy", "method": {"name": "r²SCAN", "program": "dft", "known_error": "On alloys and other crystals with few anions or none in our tests, it missed measured formation enthalpies by 0.05 eV per atom and volumes by 1.5% on average. Its competing phases and elements may have used any of our builds. Put on one zero, their energies agreed within 0.13 meV per atom in nine of ten, but about one magnetic run in fifty ended in another state."}, "notes": ["A learned potential took the relaxation's first steps, and DFT finished it. No distortion of lower symmetry was looked for, except any that an order of spins or orbitals brings, so the crystal may be unstable against one.", "The values with spin–orbit coupling rest on a further run, with no atom moved. All the others leave it out.", "The hull is built from a list of measured and predicted phases of these elements, in the same method. Most of those were relaxed by a learned potential and then loosely by DFT, which in a few left the potential's cell as it was.", "In our tests the cohesive energies of 22 transition metals missed by 0.4 eV per atom on average, and a compound carries its elements' errors in proportion.", "The states at the Fermi level are averaged over about 0.1 eV.", "The formation energy is relative to hcp Ru, fcc Rh and fcc Pt.", "Our list of phases has no other structure of this formula, so none was compared."], "structure": {"origin_choice": 2, "cell": {"a": 2.712, "b": 3.825, "c": 8.184}, "sites": [["Ru", "2a", 0.25, 0.25, 0.0746], ["Rh", "2a", 0.25, 0.25, 0.4189], ["Pt", "2a", 0.25, 0.25, 0.7516]], "relaxed_in": "r²SCAN", "before_relaxation": {"source": "a calculated one from the Alexandria database", "space_group": "Pmmn", "origin_choice": 2, "cell": {"a": 2.739, "b": 3.856, "c": 8.264}, "sites": [["Ru", "2a", 0.25, 0.25, 0.0761], ["Rh", "2a", 0.25, 0.25, 0.4174], ["Pt", "2a", 0.25, 0.25, 0.7519]]}}, "values": {"formation_energy_eV_per_atom": -0.011, "energy_above_hull_meV_per_atom": 28, "cohesive_energy_eV_per_atom": 5.82, "band_gap_eV": 0.0, "states_at_fermi_level_per_eV_per_atom": 1.17, "unenhanced_sommerfeld_coefficient_mJ_per_K2_per_mol_of_atoms": 2.77, "density_g_per_cm3": 15.61, "volume_Å3_per_atom": 14.15, "magnetic_order": "none", "formation_energy_with_spin_orbit_eV_per_atom": -0.013, "band_gap_with_spin_orbit_eV": 0.0, "states_at_fermi_level_with_spin_orbit_per_eV_per_atom": 1.18, "dimensions_of_bonding": 3, "is_polar": false, "nearest_neighbours_Å": {"Ru–Pt": 2.64, "Ru–Ru": 2.64, "Rh–Rh": 2.69}, "neighbours": {"Ru": "6 Ru (4 at 2.64 and 2 at 2.71 Å), 5 Pt (1 at 2.64 and 4 at 2.74 Å) and 1 Rh at 2.82 Å [cuboctahedron]", "Rh": "6 Rh (4 at 2.69 and 2 at 2.71 Å), 5 Pt (1 at 2.72 and 4 at 2.73 Å) and 1 Ru at 2.82 Å [cuboctahedron]", "Pt": "5 Ru (1 at 2.64 and 4 at 2.74 Å), 2 Pt at 2.71 Å and 5 Rh (1 at 2.72 and 4 at 2.73 Å) [cuboctahedron]"}, "lowest_mixture_of_other_formulas": [{"formula": "Ru3Rh5Pt4", "space_group": "Pmm2", "share_of_atoms": 0.8, "formation_energy_eV_per_atom": -0.043, "structure_is_from": "our own calculations"}, {"formula": "RuPt", "space_group": "P4/nmm", "share_of_atoms": 0.133, "formation_energy_eV_per_atom": -0.037, "structure_is_from": "Alexandria"}, {"formula": "Ru", "share_of_atoms": 0.067}], "energy_above_that_mixture_meV_per_atom": 28}, "notes_on_the_results": {"notes": ["No lower state came from starting with parallel or opposed spins."]}, "run_times": {"relaxation_and_ground_state": ["The learned potential PET-MAD, first guess at the structure, which DFT may not use (6 atoms): 15 s on 4 vCPUs (Intel Xeon).", "r²SCAN single point, 18 runs: from 10 s (6 atoms, 378 k-points, light settings) to 51 s (12 atoms, 220 k-points, spin-polarised, light settings) on 4 vCPUs (Intel Xeon), summing to 6.4 min.", "r²SCAN single point, 3 runs (12 atoms, spin-polarised, light settings): from 14 s (240 k-points) to 19 s (216 k-points) on 16 vCPUs (Intel Xeon), summing to 52 s.", "r²SCAN relaxation (6 atoms, 420 k-points, 6 steps): 23 s on 4 vCPUs (Intel Xeon).", "r²SCAN single point with band energies (6 atoms, 528 k-points, bands at 422 k-points): 10 s on 16 vCPUs (Intel Xeon).", "r²SCAN single point with density of states (6 atoms, 216 k-points, 1,728-point k-mesh for the density of states): 16 s on 4 vCPUs (Intel Xeon).", "r²SCAN+SOC single point with density of states (6 atoms, 216 k-points, 1,728-point k-mesh for the density of states): 23 s on 16 vCPUs (Intel Xeon).", "Together these used 52 vCPU-minutes."]}}